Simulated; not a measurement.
{"formula": "ZnO", "space_group": "P6_3mc", "property": "the electronic permittivity and Born charges in a chosen functional, on the same structure", "method": {"name": "the electrons' response, starting from the crystal as relaxed in r²SCAN", "program": "our DFT code", "settings": {"functional": "hse06"}, "run_in": "HSE06", "as_run": ["Our DFT code calculated the response to a field by perturbation theory in HSE06, on the structure from r²SCAN."], "by_quantity": ["birefringence: HSE06, on the structure from r²SCAN, of the electrons alone, at long wavelengths; in size", "electronic permittivity: HSE06, on the structure from r²SCAN", "refractive index: HSE06, on the structure from r²SCAN, of the electrons alone, at long wavelengths"], "in_general": "Perturbation theory in the chosen functional, with no U, gives the electrons' response to a uniform field, with local fields and exchange and correlation. The structure and magnetic order stay the ground state's, so a difference between functionals is the electrons' alone. Against about 20 crystals' measurements, the mean permittivity in PBEsol was typically 10% high, in r²SCAN 4% high and in HSE06 2% off, more at narrow gaps. Our DFT code, or in a repeat VASP, gives the permittivity and the Born charges, and our own scripts impose the crystal's symmetry and the charges' sum rule, and take square roots for the indices."}, "notes": ["Our DFT code calculated the response to a field by perturbation theory in HSE06, on the structure from r²SCAN."], "values": {"electronic_permittivity_in_HSE06": 3.73, "refractive_index_in_HSE06": 1.933, "birefringence_in_HSE06": 0.016}, "structure": {"cell": {"a": 3.236, "c": 5.21}, "sites": [["Zn", "2b", "1/3", "2/3", 0], ["O", "2b", "1/3", "2/3", 0.3798]], "relaxed_in": "r²SCAN", "starting_structure": "a measured one from the Crystallography Open Database"}, "notes_on_the_results": {"notes": ["Electronic permittivity ε∞, with the ions held: 3.71 in the plane of a and b and 3.78 along c, with a mean of 3.73. Well below the gap and above the vibrations, the mean gives a refractive index of 1.933, and the birefringence is 0.016, with the higher index for a field along c.", "Born charges in e, as means over directions: Zn +2.09, O −2.09."]}, "run_times": {"this_calculation": ["Our DFT code, HSE06 single point (4 atoms, 245 k-points): 34 s on 16 vCPUs (Intel Xeon).", "Our DFT code, HSE06 DFPT permittivity and Born charges with their ground state (4 atoms, 245 k-points, 384-point k-mesh for the field's response in a reduced basis, 48-point k-mesh for the exact exchange in that response): 1.8 min on 16 vCPUs (Intel Xeon).", "Together these used 38 vCPU-minutes."]}}